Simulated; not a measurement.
{"formula": "Rb4NpI7", "space_group": "C2/m", "property": "Bader charges", "method": {"name": "r²SCAN+U (U = 1 eV on Np), with Bader's analysis of the density", "program": "our DFT code", "known_error": "In our tests on over 100 crystals, our DFT code's and VASP's mean charges of an element differed by 0.01 e in the median, and by about 0.3 e at most, in perchlorates, where our DFT code's match a calculation with all the electrons."}, "notes": ["Sites are numbered by element in the order of the structure's list, and are given only where an element's atoms differ by 0.05 e or more.", "A Bader charge is not an oxidation state: in a salt it's usually smaller, and in an alloy it also counts how the atoms share the space.", "Our own script averages the atoms' charges, and gives any maximum of the density on a bond between two like atoms of a non-metal or metalloid to those atoms.", "The values leave out spin–orbit coupling.", "The remaining notes are on the crystal's structure and ground state.", "The ground state's moments on neptunium are the spins alone, without the orbital moments that spin–orbit coupling brings. The real moments on neptunium, and their order, may be quite different, or they may vanish.", "r²SCAN+U can choose the wrong magnetic order, or give one to a crystal that really has none."], "caution": "The crystal's structure or ground state is in some doubt; see the notes after the results.", "values": {"mean_charges_e": {"Rb": 0.85, "Np": 1.84, "I": -0.75}, "charges_of_unlike_sites_e": {"I1": -0.68, "I2": -0.73, "I3": -0.73, "I4": -0.83}, "mean_basin_volumes_Å3": {"Rb": 31.6, "Np": 23.3, "I": 59.2}}, "structure": {"cell": {"a": 18.424, "b": 6.192, "c": 12.374, "beta": 105.78}, "sites": [["Rb", "4i", 0.244, 0, 0.6661], ["Rb", "4i", 0.4861, 0, 0.2939], ["Np", "2a", 0, 0, 0], ["I", "2b", 0, 0.5, 0], ["I", "4i", 0.1181, 0, 0.8606], ["I", "4i", 0.1203, 0, 0.232], ["I", "4i", 0.3545, 0, 0.4603]], "relaxed_in": "r²SCAN+U (U = 1 eV on Np)", "starting_structure": "a calculated one from the Alexandria database"}, "ground_state": {"method": "r²SCAN+U", "program": "our DFT code", "energy_above_hull_meV_per_atom": 61, "magnetic_order": "ferromagnetic", "kind_of_order_is_decided_in_this_method": false}, "notes_on_the_results": {"notes": ["The basins leave out 17% of the cell, where the density is under 0.001 electrons per bohr³.", "The remaining notes are on the crystal's structure and ground state.", "The magnetic order is undecided, since the lowest states are too close to rank with confidence."]}, "run_times": {"this_property": ["Our DFT code, r²SCAN+U single point with Bader charges (12 atoms, 72 k-points, spin-polarised): 1.7 min on 16 vCPUs (Intel Xeon)."]}}